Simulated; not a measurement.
{"property": "hyperfine couplings of a paramagnetic defect, as ESR and ENDOR would see them", "host": "4H-SiC", "formula": "SiC", "defect": "an interstitial C next to an interstitial F", "symbol": "C_i–F_i", "charge": -2, "spin_S": "1/2", "method": "Every coupling is calculated by DFT, and not measured, in the plane-wave PAW program VASP 6.6.1 (a patched build), with the tensors as in Szász, Hornos, Marsman and Gali (Phys. Rev. B 88, 075202). Each is under its method's name: the screened hybrid HSE06; DD-PBE0, an unscreened hybrid with a share of 1/ε∞ = 0.151 of exact exchange (with ε∞ from r²SCAN in our DFT code); the meta-GGA r²SCAN; or the GGA PBEsol. With less exact exchange a trapped carrier tends to spread further. The cell has 160 sites, on r²SCAN's lattice from our DFT code, with the Γ point alone, a cutoff of 400 eV and the PAW files C, F and Si_GW. The starting structure and the spin came from an earlier search over sites, shapes and spins, in r²SCAN and HSE06 in our DFT code. HSE06 relaxed it at that spin, aiming at forces under 0.05 eV/Å. Each method was then made self-consistent at that one structure and spin, from HSE06's orbitals. To show the one k-point's error, which is probably smaller in the hybrids, PBEsol was also run on a 2×2×2 Monkhorst–Pack mesh. The contact term includes VASP's perturbative term for the core's polarisation at C and F, which VASP finds with a GGA's potential in every method. It leaves out the frozen core's polarisation at Si. The calculation is scalar-relativistic, with no spin–orbit coupling, and so has no g shift and no orbital term. It has no vibrations either. Nuclear spins, moments and abundances are from EasySpin's table, after Stone (IAEA INDC(NDS)-0658 and 0650).", "lab_check": "For nuclei other than transition-metal guests' own, the method passed its check against 73 measured couplings of 45 centres: HSE06's median error in a coupling's size was 7%, with 65 within 30%. DD-PBE0's was 7%, r²SCAN's 10% and PBEsol's 19%. HSE06's median error in 16 measured quadrupole couplings' sizes was 8%, and 58 of 71 centres had the point group of their source's model. Signs weren't checked, and many of the measured values were read from abstracts or from others' tables. Another 8 measured centres have no finished calculation.", "known_error": "In tests in HSE06 on a few centres, the largest coupling of the atom with the most spin changed by up to 7% in a cell twice as large (5 centres, in SiC, AlN, Si₃N₄ and HfO₂), by up to 3% with a higher cutoff and finer grids (9 centres), and by under 1% when relaxed further (10). In the first two of those tests, weaker couplings changed by up to 11% and 6%. All of those were at the Γ point. For five more centres in smaller cells of InGaZnO₄, In₂O₃ and ZnO, three of them at a mean-value point, the higher cutoff and finer grids changed none by over 4%. In narrower gaps the spin reaches further, and the errors are larger: for Se⁺ in Si, in PBEsol, 512 sites on a mesh changed the nearest Si's coupling by about 20%, and a weaker one by over a factor of two. Each PAW file was tested on a few small radicals or free ions, against all-electron X2C in PySCF in the same functional, with the coupling's operator by our own code. Each isotope below has VASP's error in a for the worst test with s-like spin, and for the worst with pure p or d spin, whose a comes from polarisation alone, where there was such a test. Those errors are percentages of the all-electron HSE06 value, and a positive one lies on the side away from zero. With p or d spin, much of r²SCAN's and PBEsol's difference from HSE06 in a is this error in the core's treatment, so b and the atoms' spins compare the functionals more fairly. The field gradients weren't tested in that way. Quadrupole couplings of B, Zn, Ga, Ge and In may be somewhat off. Searching 61 defects again, with three times the random moves, found a lower state at 7 of their 183 stable charges (4%).", "definitions": "Couplings are for H = S·A·I, with the state's whole spin S, and include the sign of the isotope's magnetic moment. The isotropic part a is the contact term. The axial part b is half of the dipolar principal value of largest size, so an axial tensor has a + 2b along its axis and a − b across it. At g = 2, 28.0 MHz splits a line by 1 mT. Vzz is the electric field gradient's principal value of largest size, and η is |Vxx − Vyy|/|Vzz|. In the methods other than HSE06, b and Vzz are from the principal values whose axes lie nearest to HSE06's. An atom's spin is the net spin, in electrons, of all the space that is nearer to it than to any other atom, so a vacancy's is shared among its neighbours. The parts by angular momentum are those within its PAW sphere, which misses much of a diffuse orbital and can take in some of a neighbour's. Places are in Å from the defect's middle. They and the axes are in the Cartesian frame of the primitive cell below. A small v is a vacancy.", "structure_in_HSE06": {"in_words": "One F lies between the sites, with 4 Si at 1.91 to 2.05 Å and 7 C at 2.28 to 2.45 Å. One C lies 0.80 Å from a 4-fold site of C, with 1 C at 1.45 Å and 3 Si at 1.80 to 1.93 Å. Those two atoms are 2.39 Å apart. Of the host's other atoms, these have drawn apart: Si–C from 1.88 to 2.87 Å.", "atoms_as_element_x_y_z_spin": ["C -0.72 0.60 -0.47 0.29", "F 0.00 -1.19 0.94 0.00", "C 0.72 0.60 -0.47 0.29", "Si -1.74 -0.58 0.44 0.03", "Si 0.00 0.44 -2.18 0.00", "Si 1.74 -0.58 0.44 0.03", "Si 0.01 2.19 0.35 0.06", "Si 0.00 -1.41 2.87 0.00", "Si 0.01 -3.16 0.37 0.00", "C -1.66 -0.53 2.36 0.01", "C 1.66 -0.53 2.37 0.01", "C 1.63 -2.35 -0.28 0.01", "C -1.62 -2.37 -0.28 0.01", "C 0.01 -3.24 2.29 0.00", "C -3.25 0.34 -0.23 0.00", "C -1.56 3.09 -0.24 0.06"]}, "spin_on_all_atoms_by_element": {"HSE06": {"C": 0.78, "F": 0.0, "Si": 0.22}, "DD-PBE0": {"C": 0.77, "F": 0.0, "Si": 0.23}, "r²SCAN": {"C": 0.78, "F": 0.0, "Si": 0.22}, "PBEsol": {"C": 0.74, "F": 0.0, "Si": 0.26}, "PBEsol on the mesh": {"C": 0.75, "F": 0.0, "Si": 0.24}}, "isotopes": {"¹³C": {"I": "1/2", "γ/2π_MHz/T": 10.708, "natural_abundance_percent": 1.07, "tests_on_radicals": {"with s-like spin": {"all_electron_a_in_HSE06_MHz": 288, "VASP's_error_percent": {"HSE06": 1, "r²SCAN": 9, "PBEsol": 5}}, "with pure p spin": {"all_electron_a_in_HSE06_MHz": 83.2, "VASP's_error_percent": {"HSE06": 5, "r²SCAN": 40, "PBEsol": 19}}, "VASP's_error_in_b_in_HSE06_percent": 3}}, "¹⁹F": {"I": "1/2", "γ/2π_MHz/T": 40.078, "natural_abundance_percent": 100.0, "tests_on_radicals": {"with s-like spin": {"all_electron_a_in_HSE06_MHz": 999, "VASP's_error_percent": {"HSE06": -1, "r²SCAN": 7, "PBEsol": 0}}, "with pure p spin": {"all_electron_a_in_HSE06_MHz": 153, "VASP's_error_percent": {"HSE06": 32, "r²SCAN": 205, "PBEsol": 59}}, "VASP's_error_in_b_in_HSE06_percent": 1}}, "²⁹Si": {"I": "1/2", "γ/2π_MHz/T": -8.465, "natural_abundance_percent": 4.6832, "tests_on_radicals": {"with s-like spin": {"all_electron_a_in_HSE06_MHz": -416, "VASP's_error_percent": {"HSE06": 1, "r²SCAN": -5, "PBEsol": 2}}, "with pure p spin": {"all_electron_a_in_HSE06_MHz": -145, "VASP's_error_percent": {"HSE06": 3, "r²SCAN": -15, "PBEsol": 8}}, "VASP's_error_in_b_in_HSE06_percent": -1}}}, "about_the_shells": "No symmetry was imposed on the runs. The approximate point group has those of the crystal's operations that keep the nearby atoms within 0.07 Å (0.2 Å in a flexible network, if its bonds match), and the main spins and their couplings within 15%, in HSE06 or on a mesh if one was run. Spins and tensors are averaged over it, since the supercell and its k-point often have less symmetry than the defect. Where they split like nuclei by more than that, the group found is too low. A shell is the nuclei of one element that lie about as far from the defect's middle and whose principal values match within about 5% of the largest, by symmetry or by chance. Its values are their mean, and its place, neighbours and axis are those of one of them. Only the defect's own atoms, those with the most spin and the most strongly coupled are given, and none that lies nearly as close to the defect's image in the next cell. The values are for one frozen structure, whose spin can be gathered on fewer atoms than ESR finds. A real centre that hops or tunnels between like distortions shows their average, and one on another of the host's sites may differ.", "approximate_point_group": "Cs", "shells": [{"nucleus": "¹³C", "count": 2, "role": "the defect's own and the one with the most spin in HSE06", "place_Å": "-0.72 0.60 -0.47", "neighbours": "1 C at 1.45 Å and 3 Si at 1.80 to 1.93 Å", "spin_on_each_atom": {"HSE06": 0.288, "DD-PBE0": 0.278, "r²SCAN": 0.283, "PBEsol": 0.252, "PBEsol on the mesh": 0.255}, "spin_in_its_sphere_in_HSE06": {"s": 0.009, "p": 0.153}, "isotropic_a_MHz": {"HSE06": 26.9, "DD-PBE0": 22.9, "r²SCAN": 42.2, "PBEsol": 18.7, "PBEsol on the mesh": 21.4}, "core's_part_of_a_in_HSE06_MHz": -32.5, "axial_b_MHz": {"HSE06": 28.9, "DD-PBE0": 28.0, "r²SCAN": 29.0, "PBEsol": 24.8, "PBEsol on the mesh": 25.2}, "principal_values_in_HSE06_MHz": [84.8, -2.27, -1.68], "axis_of_b_in_HSE06": "0.00 0.87 0.50"}, {"nucleus": "¹⁹F", "count": 1, "role": "the defect's own", "place_Å": "0.00 -1.19 0.94", "from_the_nearest_atom_with_the_most_spin_Å": 2.39, "neighbours": "4 Si at 1.91 to 2.05 Å", "spin_on_each_atom": {"HSE06": 0.003, "DD-PBE0": 0.003, "r²SCAN": 0.003, "PBEsol": 0.004, "PBEsol on the mesh": 0.003}, "spin_in_its_sphere_in_HSE06": {"p": 0.001}, "isotropic_a_MHz": {"PBEsol": -5.2, "PBEsol on the mesh": -9.39}, "core's_part_of_a_in_HSE06_MHz": -1.74, "axial_b_MHz": {"HSE06": 3.55, "DD-PBE0": 3.58, "r²SCAN": 3.8, "PBEsol": 3.49, "PBEsol on the mesh": 3.06}, "principal_values_in_HSE06_MHz": [-14.2, -9.63, -1.24], "axis_of_b_in_HSE06": "1.00 0.00 0.00"}, {"nucleus": "¹³C", "count": 2, "place_Å": "-1.56 3.09 -0.24", "from_the_nearest_atom_with_the_most_spin_Å": 2.64, "neighbours": "4 Si at 1.84 to 1.90 Å", "spin_on_each_atom": {"HSE06": 0.055, "DD-PBE0": 0.055, "r²SCAN": 0.057, "PBEsol": 0.056, "PBEsol on the mesh": 0.059}, "spin_in_its_sphere_in_HSE06": {"s": 0.009, "p": 0.026}, "isotropic_a_MHz": {"HSE06": 62.5, "DD-PBE0": 61.9, "r²SCAN": 65.7, "PBEsol": 60.6, "PBEsol on the mesh": 56.8}, "core's_part_of_a_in_HSE06_MHz": -3.91, "axial_b_MHz": {"HSE06": 4.85, "DD-PBE0": 4.87, "r²SCAN": 5.05, "PBEsol": 4.82, "PBEsol on the mesh": 5.22}, "principal_values_in_HSE06_MHz": [72.3, 57.9, 57.5], "axis_of_b_in_HSE06": "-0.52 0.77 -0.36"}, {"nucleus": "²⁹Si", "count": 1, "place_Å": "0.01 2.19 0.35", "from_the_nearest_atom_with_the_most_spin_Å": 1.93, "neighbours": "5 C at 1.90 to 1.93 Å", "spin_on_each_atom": {"HSE06": 0.061, "DD-PBE0": 0.062, "r²SCAN": 0.057, "PBEsol": 0.063, "PBEsol on the mesh": 0.063}, "spin_in_its_sphere_in_HSE06": {"s": -0.005, "p": -0.002, "d": 0.043}, "isotropic_a_MHz": {"HSE06": 53.5, "DD-PBE0": 44.4, "r²SCAN": 50.5, "PBEsol": 22.1, "PBEsol on the mesh": 22.6}, "axial_b_MHz": {"HSE06": -3.41, "DD-PBE0": -3.21, "r²SCAN": -3.4, "PBEsol": -2.71, "PBEsol on the mesh": -2.63}, "principal_values_in_HSE06_MHz": [58.7, 55.1, 46.7], "axis_of_b_in_HSE06": "1.00 0.00 0.00"}, {"nucleus": "²⁹Si", "count": 2, "place_Å": "-1.74 -0.58 0.44", "from_the_nearest_atom_with_the_most_spin_Å": 1.8, "neighbours": "4 C at 1.80 to 1.93 Å and 1 F at 1.91 Å", "spin_on_each_atom": {"HSE06": 0.032, "DD-PBE0": 0.033, "r²SCAN": 0.031, "PBEsol": 0.033, "PBEsol on the mesh": 0.032}, "spin_in_its_sphere_in_HSE06": {"s": 0.004, "p": 0.006, "d": 0.01}, "isotropic_a_MHz": {"HSE06": -29.2, "DD-PBE0": -30.5, "r²SCAN": -30.1, "PBEsol": -32.8, "PBEsol on the mesh": -31.6}, "axial_b_MHz": {"HSE06": -3.75, "DD-PBE0": -3.63, "r²SCAN": -3.95, "PBEsol": -3.16, "PBEsol on the mesh": -3.35}, "principal_values_in_HSE06_MHz": [-36.7, -26.3, -24.7], "axis_of_b_in_HSE06": "-0.52 -0.11 0.85"}, {"nucleus": "²⁹Si", "count": 2, "place_Å": "-1.55 4.82 0.38", "from_the_nearest_atom_with_the_most_spin_Å": 4.39, "neighbours": "4 C at 1.84 to 1.89 Å", "spin_on_each_atom": {"HSE06": 0.014, "DD-PBE0": 0.015, "r²SCAN": 0.016, "PBEsol": 0.016, "PBEsol on the mesh": 0.015}, "spin_in_its_sphere_in_HSE06": {"s": 0.003, "p": 0.005, "d": 0.001}, "isotropic_a_MHz": {"HSE06": -23.6, "DD-PBE0": -24.2, "r²SCAN": -26.1, "PBEsol": -25.3, "PBEsol on the mesh": -22.3}, "axial_b_MHz": {"HSE06": -2.07, "DD-PBE0": -2.12, "r²SCAN": -2.27, "PBEsol": -2.18, "PBEsol on the mesh": -2.28}, "principal_values_in_HSE06_MHz": [-27.7, -21.6, -21.4], "axis_of_b_in_HSE06": "0.13 0.81 0.57"}, {"nucleus": "²⁹Si", "count": 1, "place_Å": "0.00 0.44 -2.18", "from_the_nearest_atom_with_the_most_spin_Å": 1.87, "neighbours": "5 C at 1.86 to 1.95 Å", "spin_on_each_atom": {"HSE06": 0.001, "DD-PBE0": 0.002, "r²SCAN": -0.001, "PBEsol": 0.005, "PBEsol on the mesh": 0.004}, "spin_in_its_sphere_in_HSE06": {"s": -0.002, "p": -0.005, "d": 0.007}, "isotropic_a_MHz": {"HSE06": 21.7, "DD-PBE0": 18.9, "r²SCAN": 22.3, "PBEsol": 12.8, "PBEsol on the mesh": 12.1}, "axial_b_MHz": {"HSE06": 0.22, "DD-PBE0": 0.15, "r²SCAN": 0.32, "PBEsol": -0.1, "PBEsol on the mesh": -0.11}, "principal_values_in_HSE06_MHz": [22.1, 21.7, 21.3]}, {"nucleus": "¹³C", "count": 2, "place_Å": "-1.54 -0.57 -2.81", "from_the_nearest_atom_with_the_most_spin_Å": 2.74, "neighbours": "4 Si at 1.86 to 1.95 Å", "spin_on_each_atom": {"HSE06": 0.014, "DD-PBE0": 0.015, "r²SCAN": 0.015, "PBEsol": 0.017, "PBEsol on the mesh": 0.014}, "spin_in_its_sphere_in_HSE06": {"s": 0.002, "p": 0.006}, "isotropic_a_MHz": {"HSE06": 11.8, "DD-PBE0": 11.6, "r²SCAN": 12.3, "PBEsol": 11.1, "PBEsol on the mesh": 9.21}, "core's_part_of_a_in_HSE06_MHz": -1.0, "axial_b_MHz": {"HSE06": 1.44, "DD-PBE0": 1.49, "r²SCAN": 1.54, "PBEsol": 1.6, "PBEsol on the mesh": 1.43}, "principal_values_in_HSE06_MHz": [14.6, 10.4, 10.3], "axis_of_b_in_HSE06": "0.56 0.47 0.68"}], "agreement_between_methods": {"about": "Each is against HSE06. The overlap is 1 − Σ|s − s′|/Σ(|s| + |s′|) over all atoms, and is 1 where their spins are the same. The counts and the mean are over the shells above that have a principal value of 5 MHz or more in HSE06, and the mean is of the changes' sizes, in the principal value whose axis lies nearest to that of HSE06's largest.", "DD-PBE0": {"overlap_of_the_atoms'_spins": 0.98, "shells_with_the_same_sign_of_a": "8 of 8", "same_strongest_shell": true, "mean_change_in_the_largest_principal_value_percent": 7}, "r²SCAN": {"overlap_of_the_atoms'_spins": 0.98, "shells_with_the_same_sign_of_a": "8 of 8", "same_strongest_shell": true, "mean_change_in_the_largest_principal_value_percent": 7}, "PBEsol": {"overlap_of_the_atoms'_spins": 0.93, "shells_with_the_same_sign_of_a": "8 of 8", "same_strongest_shell": false, "mean_change_in_the_largest_principal_value_percent": 20}}, "host_crystal": {"space_group": "P6_3mc", "primitive_cell_Å": ["3.0779 0.0000 0.0000", "-1.5390 2.6655 0.0000", "0.0000 0.0000 10.0772"], "supercell_matrix": [[0, 4, 0], [2, -1, -1], [-5, -2, 0]], "nearest_image_Å": 12.3}, "run_times": ["a rough start in PBEsol or PBEsol+U, an HSE06 relaxation, and the couplings in HSE06 and then in the three other methods, and in PBEsol on a mesh, in VASP (162 atoms): 3,619 s on 16 vCPUs (AMD EPYC)."]}